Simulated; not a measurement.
{"material": "amorphous SiO₂/largely crystalline HfO₂ with an oxide layer of 50% Al and 50% Mg, at 3.6×10¹⁴ cations/cm²", "family": "thinner and thicker dipole layers between amorphous silica and largely crystalline hafnia", "design": {"dopant": "Mg", "codopant": "Al", "share": 50, "cations": 4}, "added_cations_1e14_per_cm2": {"Al": 1.81, "Mg": 1.81}, "method": "Learned potentials made this structure. NEP89 quenched the two films, and PET-MAD relaxed them, and then, with every mass set to 25 u, melted the middle of the stack at 5000 K, held it at 3200 K for 4.5 ps, cooled it to 1400 K in 9 ps and then to 100 K, and relaxed it. r²SCAN at 500 eV (PAW, Γ point, dipole correction) then relaxed it for up to 12 steps, towards 0.12 eV/Å. Atoms tagged 0 stayed where the potentials put them, and those tagged 2 moved as one body. The undoped stacks' and crystalline oxides' values were calculated beforehand in the DFT code, with the same PAW files. A threshold shift is the vacuum step of a blank, which is the same stack with a layer of HfO₂, less this stack's. The blank's layer has as many cations as this one. What HSE06 adds to the blank is taken from a blank with eight. No cell was tested for whether bonds still join the silica to the hafnia.", "check_against_measurements": "At this dose the method failed its check. With La, Al and Y, mean shifts from the blank were 0.165 V off, where predicting no shift gives 0.166, though the three came out in the measured order. From the stack with no layer, which wasn't the check's zero, they were 0.05 V off. The measured values were interpolated or scaled from other doses, and the other elements and quantities are unchecked at this one. Measured with Al alone, in other stacks: +40 mV for each 10¹⁴/cm² (Suarez-Segovia et al., IEEE Electron Device Letters), and +0.12 V for 0.56 nm of its oxide (Zheng et al., IEEE Transactions on Electron Devices, 2022). Measured with Mg alone, in other stacks: −0.2 V (Ritzenthaler et al., ICICDT 2015) and −0.5 V (Sato et al., VLSI Symposium 2008), both at unknown doses.", "limits": "There is no silicon channel, gate metal or fixed charge, and the layer was put at the interface by hand. The potentials have no explicit long-range electrostatics. PET-MAD's energies favour large dipoles more than r²SCAN's do, so it probably exaggerates differences between layers. The slab's free faces can set its gap. The melt's height is fixed by an assumed volume for each oxide, which the added thickness mostly repeats.", "note": "This is one small glass. Its step scatters from glass to glass by 0.6 to 1.2 V, depending on the layer, so only the mean of many is a prediction. A state's shares are as the DFT code divides it among the atoms, and another division would give other shares.", "zero_of_the_shifts": "The blank only adds HfO₂ to HfO₂, which should shift nothing, yet its vacuum step lies 0.21 ± 0.05 V from that of the stack with no layer, for an unknown cause. So the zero of these shifts is unsure by about that much, and those from the blank were mostly more negative than the measured ones. This layer's mean shift is negative from the blank and positive from the stack with no layer, so the calculation doesn't show which way it moves a threshold.", "threshold_shift_of_all_cells_V": {"mean": -0.054, "standard_error": 0.075, "cells": 126, "mean_from_the_stack_with_no_layer": 0.156}, "r2SCAN": {"vacuum_step_hafnia_less_silica_eV": -0.063, "slab_gap_eV": 3.906, "highest_filled_state_shares": {"O": 0.95, "Si": 0.0, "Hf": 0.05, "Mg": 0.0, "Al": 0.0}, "lowest_empty_state_shares": {"O": 0.7, "Si": 0.16, "Hf": 0.04, "Mg": 0.09, "Al": 0.01}, "threshold_shift_V": -1.056, "largest_force_left_eV_per_angstrom": 0.076, "dopants": {"Al": {"effective_coordination_number": 4.42, "oxygen_bond_angstrom": 1.826, "share_of_its_oxygens_on_Si": 0.11, "share_of_its_oxygens_on_Hf": 0.89}, "Mg": {"effective_coordination_number": 4.24, "oxygen_bond_angstrom": 2.03, "share_of_its_oxygens_on_Si": 0.44, "share_of_its_oxygens_on_Hf": 0.78}}, "Si_O_Si_bridges": 44, "oxygens_on_one_Si": 8, "O_O_bonds": 0}, "HSE06_on_that_structure": {"vacuum_step_hafnia_less_silica_eV": -0.124, "slab_gap_eV": 4.897}, "structure_from_the_learned_potentials": {"cell_angstrom": [10.5, 10.5, 27.0], "elements": "O O O O Si O O Si O O O Si O O Si O O Si O O O O O O O O O O Si O Si O Si O O Si O Si O O O O Si O Si O O Si O O Si Si Si O O Si O O O O O Si Si O Si Si O Si Si Si O O O O O O O O O O O Hf Hf O Hf Hf O O O O O O O O O O O O O Hf O Hf O Hf O O O Hf O O O O Hf O O O O O Hf O Hf O Hf Hf Hf Hf Hf Hf Hf Hf O O O Hf Hf O O Hf O O O Hf O Hf O Mg O O O Al O Mg Al", "tags": "101111010100111100110011010010011000100010010101010101110000000101001001112111112221212111222121222222121211122211112212112111112122122222221112111111111", "positions_angstrom": [[1.149, 1.869, 9.746], [8.316, 8.392, 5.223], [4.598, 5.258, 9.307], [0.664, 0.156, 11.704], [1.084, 1.695, 11.372], [0.455, 7.684, 16.02], [6.318, 6.711, 5.045], [3.945, 2.43, 11.269], [1.421, 1.264, 5.299], [4.453, 9.394, 10.033], [6.534, 1.057, 5.724], [5.37, 5.598, 5.736], [4.123, 1.596, 9.845], [2.57, 1.912, 11.966], [8.908, 7.619, 10.557], [7.918, 2.168, 11.641], [9.181, 1.003, 5.365], [1.27, 0.757, 8.596], [6.677, 0.323, 13.212], [8.762, 4.563, 12.425], [0.269, 9.429, 5.499], [5.67, 9.144, 5.531], [8.006, 7.364, 11.82], [3.17, 7.438, 8.83], [2.613, 5.385, 7.34], [0.855, 7.194, 13.674], [7.86, 4.992, 7.901], [8.038, 2.604, 7.081], [4.689, 5.33, 10.915], [3.978, 0.631, 5.499], [2.709, 4.539, 5.955], [9.232, 6.32, 9.673], [3.552, 8.111, 10.239], [3.137, 3.019, 6.252], [5.168, 0.045, 7.797], [8.206, 8.943, 8.124], [1.225, 9.792, 9.3], [0.126, 0.5, 5.882], [1.202, 4.577, 5.363], [2.591, 0.856, 7.669], [5.272, 2.144, 12.12], [9.595, 8.329, 7.545], [6.825, 8.054, 5.806], [3.953, 6.824, 11.212], [2.78, 1.459, 6.168], [10.487, 2.695, 11.939], [8.992, 4.563, 5.561], [10.272, 8.043, 14.573], [10.44, 6.802, 5.571], [5.988, 1.695, 15.768], [10.389, 5.257, 6.044], [0.921, 9.348, 10.819], [3.793, 6.082, 8.18], [10.346, 8.208, 11.04], [9.246, 3.756, 9.867], [6.611, 1.227, 11.878], [3.939, 5.173, 5.068], [8.042, 10.459, 7.558], [7.034, 8.044, 7.435], [0.086, 0.824, 7.494], [4.993, 6.322, 7.137], [9.786, 8.22, 5.93], [7.77, 4.099, 6.551], [8.203, 8.817, 9.706], [9.235, 4.966, 8.77], [5.066, 0.299, 9.434], [6.305, 4.276, 5.893], [5.329, 0.082, 6.174], [9.053, 3.32, 11.455], [7.97, 1.132, 6.446], [10.423, 5.112, 7.678], [2.306, 8.546, 11.24], [4.316, 3.605, 18.416], [5.49, 9.337, 15.764], [5.742, 7.045, 21.901], [9.76, 6.784, 18.336], [6.379, 0.505, 10.389], [8.74, 2.041, 15.124], [4.707, 0.056, 18.26], [5.587, 5.405, 16.773], [8.505, 1.793, 20.139], [1.785, 8.79, 21.527], [4.371, 0.041, 20.428], [6.806, 3.285, 17.588], [9.619, 3.543, 20.428], [7.472, 5.279, 18.035], [5.783, 5.288, 19.945], [0.917, 1.703, 16.019], [7.242, 7.244, 17.513], [7.923, 9.951, 15.703], [8.184, 7.039, 21.954], [2.932, 0.041, 21.952], [3.256, 5.292, 20.14], [3.669, 7.188, 15.923], [0.492, 7.043, 21.899], [4.342, 7.242, 18.384], [5.742, 3.541, 21.903], [0.535, 8.789, 19.942], [2.933, 3.541, 21.955], [1.784, 5.291, 21.527], [8.184, 0.04, 21.952], [7.037, 8.79, 21.529], [1.886, 6.178, 17.542], [1.785, 1.789, 21.528], [3.297, 4.484, 15.917], [0.533, 5.292, 19.941], [6.397, 4.394, 14.25], [9.768, 0.507, 15.763], [9.257, 3.829, 18.419], [3.256, 1.792, 20.139], [8.507, 8.79, 20.138], [8.504, 5.292, 20.137], [0.115, 5.033, 17.668], [3.178, 5.855, 13.747], [6.062, 5.386, 11.684], [6.183, 7.02, 14.316], [8.184, 3.542, 21.955], [5.783, 1.783, 19.946], [7.205, 8.036, 15.786], [0.532, 1.782, 19.943], [4.851, 5.603, 14.891], [10.238, 0.079, 17.741], [7.036, 1.789, 21.53], [4.053, 8.88, 17.248], [7.466, 5.927, 13.027], [3.756, 5.415, 17.769], [5.129, 1.932, 17.633], [1.88, 6.252, 15.373], [4.37, 3.542, 20.432], [7.423, 3.352, 15.67], [2.933, 7.04, 21.953], [5.784, 8.789, 19.945], [8.76, 7.404, 14.503], [9.621, 0.042, 20.426], [7.036, 5.291, 21.53], [3.256, 8.791, 20.138], [0.492, 3.543, 21.897], [4.371, 7.043, 20.429], [5.743, 0.042, 21.901], [0.492, 0.041, 21.899], [2.244, 9.667, 17.526], [1.519, 1.206, 17.926], [1.469, 3.361, 17.929], [9.621, 7.042, 20.426], [8.443, 4.993, 16.32], [2.317, 6.944, 12.471], [3.238, 1.858, 16.836], [10.327, 9.646, 14.417], [3.759, 4.05, 11.285], [2.007, 3.212, 16.213], [0.789, 4.575, 15.704], [0.598, 8.402, 17.898], [6.444, 0.204, 14.963]]}, "structure_after_r2SCAN": {"cell_angstrom": [10.5, 10.5, 27.0], "elements": "O O O O Si O O Si O O O Si O O Si O O Si O O O O O O O O O O Si O Si O Si O O Si O Si O O O O Si O Si O O Si O O Si Si Si O O Si O O O O O Si Si O Si Si O Si Si Si O O O O O O O O O O O Hf Hf O Hf Hf O O O O O O O O O O O O O Hf O Hf O Hf O O O Hf O O O O Hf O O O O O Hf O Hf O Hf Hf Hf Hf Hf Hf Hf Hf O O O Hf Hf O O Hf O O O Hf O Hf O Mg O O O Al O Mg Al", "tags": "101111010100111100110011010010011000100010010101010101110000000101001001112111112221212111222121222222121211122211112212112111112122122222221112111111111", "positions_angstrom": [[1.183, 1.857, 9.75], [8.316, 8.392, 5.223], [4.578, 5.22, 9.276], [0.725, 0.124, 11.712], [1.139, 1.662, 11.377], [0.434, 7.404, 15.879], [6.318, 6.711, 5.045], [4.001, 2.38, 11.269], [1.421, 1.264, 5.299], [4.44, 9.382, 10.037], [6.534, 1.057, 5.724], [5.37, 5.598, 5.736], [4.141, 1.565, 9.834], [2.624, 1.872, 11.97], [8.879, 7.602, 10.564], [7.979, 2.08, 11.574], [9.181, 1.003, 5.365], [1.27, 0.757, 8.596], [6.73, 0.163, 13.101], [8.805, 4.49, 12.371], [0.269, 9.429, 5.499], [5.67, 9.144, 5.531], [7.967, 7.3, 11.804], [3.179, 7.436, 8.823], [2.613, 5.385, 7.34], [0.796, 6.919, 13.523], [7.86, 4.992, 7.901], [8.038, 2.604, 7.081], [4.72, 5.279, 10.88], [3.978, 0.631, 5.499], [2.709, 4.539, 5.955], [9.239, 6.316, 9.665], [3.568, 8.082, 10.244], [3.137, 3.019, 6.252], [5.168, 0.045, 7.797], [8.206, 8.943, 8.124], [1.215, 9.787, 9.296], [0.126, 0.5, 5.882], [1.202, 4.577, 5.363], [2.591, 0.856, 7.669], [5.337, 2.061, 12.089], [9.595, 8.329, 7.545], [6.825, 8.054, 5.806], [3.994, 6.786, 11.188], [2.78, 1.459, 6.168], [10.536, 2.666, 11.918], [8.992, 4.563, 5.561], [10.247, 7.777, 14.448], [10.44, 6.802, 5.571], [5.942, 1.435, 15.618], [10.389, 5.257, 6.044], [0.922, 9.316, 10.815], [3.793, 6.082, 8.18], [10.308, 8.22, 11.035], [9.278, 3.726, 9.83], [6.67, 1.138, 11.823], [3.939, 5.173, 5.068], [8.042, 10.459, 7.558], [7.034, 8.044, 7.435], [0.086, 0.824, 7.494], [4.993, 6.322, 7.137], [9.786, 8.22, 5.93], [7.77, 4.099, 6.551], [8.183, 8.798, 9.699], [9.235, 4.966, 8.77], [5.074, 0.273, 9.427], [6.305, 4.276, 5.893], [5.329, 0.082, 6.174], [9.096, 3.252, 11.41], [7.97, 1.132, 6.446], [10.423, 5.112, 7.678], [2.29, 8.467, 11.216], [4.272, 3.285, 18.265], [5.468, 9.096, 15.63], [5.718, 6.727, 21.745], [9.715, 6.466, 18.172], [6.415, 0.458, 10.323], [8.694, 1.777, 15.016], [4.679, -0.25, 18.11], [5.528, 5.101, 16.636], [8.481, 1.475, 19.983], [1.761, 8.472, 21.372], [4.347, -0.276, 20.272], [6.764, 3.008, 17.448], [9.595, 3.225, 20.272], [7.438, 4.983, 17.91], [5.759, 4.97, 19.789], [0.904, 1.41, 15.856], [7.16, 6.96, 17.405], [7.91, 9.701, 15.611], [8.16, 6.721, 21.798], [2.908, -0.277, 21.796], [3.232, 4.974, 19.984], [3.623, 6.923, 15.757], [0.468, 6.725, 21.744], [4.279, 6.93, 18.227], [5.718, 3.223, 21.747], [0.51, 8.471, 19.786], [2.909, 3.223, 21.799], [1.76, 4.973, 21.371], [8.16, -0.278, 21.796], [7.013, 8.472, 21.373], [1.846, 5.879, 17.374], [1.761, 1.471, 21.372], [3.259, 4.2, 15.757], [0.509, 4.974, 19.785], [6.403, 4.2, 14.101], [9.749, 0.245, 15.623], [9.225, 3.516, 18.257], [3.232, 1.474, 19.983], [8.483, 8.472, 19.982], [8.48, 4.974, 19.982], [0.084, 4.717, 17.519], [3.149, 5.599, 13.589], [6.114, 5.315, 11.585], [6.141, 6.799, 14.257], [8.159, 3.225, 21.799], [5.759, 1.465, 19.79], [7.167, 7.8, 15.715], [0.508, 1.464, 19.788], [4.817, 5.347, 14.768], [10.213, -0.195, 17.584], [7.011, 1.471, 21.374], [4.02, 8.58, 17.108], [7.493, 5.81, 13.005], [3.705, 5.094, 17.636], [5.1, 1.632, 17.491], [1.838, 5.946, 15.221], [4.346, 3.224, 20.276], [7.364, 3.087, 15.528], [2.909, 6.723, 21.797], [5.76, 8.471, 19.789], [8.728, 7.139, 14.418], [9.597, -0.276, 20.27], [7.012, 4.973, 21.374], [3.232, 8.473, 19.982], [0.468, 3.225, 21.741], [4.347, 6.725, 20.273], [5.719, -0.276, 21.745], [0.468, -0.277, 21.744], [2.219, 9.374, 17.378], [1.501, 0.908, 17.783], [1.452, 3.069, 17.775], [9.597, 6.724, 20.27], [8.381, 4.716, 16.174], [2.321, 6.804, 12.402], [3.213, 1.561, 16.681], [10.299, 9.374, 14.269], [3.805, 3.991, 11.251], [1.987, 2.913, 16.058], [0.756, 4.269, 15.544], [0.581, 8.087, 17.76], [6.449, -0.046, 14.844]]}, "run_times": ["melt and quench of 2 cells with the learned potential PET-MAD, 64 runs (153 atoms): 1,910 to 5,342 s each on 4 vCPUs (AMD EPYC, Intel Xeon).", "r²SCAN relaxation, 128 runs (153 atoms): 105 to 599 s each on 16 vCPUs (AMD EPYC, Intel Xeon).", "HSE06 single point, 3 runs (153 atoms): 315 to 392 s each on 16 vCPUs (AMD EPYC)."]}